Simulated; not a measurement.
{"formula": "C14H14CuN4O8", "space_group": "P-1", "property": "band gap", "method": {"name": "HSE06, without phonons or spin–orbit coupling", "program": "dft", "known_error": "In our tests on nine magnetic oxides of copper, HSE06's gap was always wider than the measured one, by 1.4 eV on average."}, "notes": ["The least direct gap is taken within one spin.", "Excitations within a partly filled d shell can absorb light far below this gap.", "Coordinates of k are in the reciprocal axes of the conventional cell.", "The remaining notes are on the crystal's structure and ground state.", "r²SCAN binds monovalent Cu in oxides too weakly against divalent Cu and the metal, by about 0.1 eV for each Cu atom in our test against measurement. So it makes Cu₂O unstable against CuO and Cu, though the real one is stable.", "r²SCAN+rVV10 can choose the wrong magnetic order, or give one to a crystal that really has none."], "caution": "The crystal's structure or ground state is in some doubt; see the notes after the results.", "values": {"band_gap_eV": 4.08, "gap_type": "between opposite spins", "valence_top_at": "zone-boundary point k = (0, 0, 0.5)", "conduction_bottom_at": "zone-boundary point k = (0, 0.5, 0)", "least_direct_gap_eV": 4.36, "least_direct_gap_at": "zone-boundary point k = (0.5, −0.5, 0)", "sizes_of_the_largest_moments_within_atomic_spheres_μB": {"Cu": 0.73}}, "structure": {"cell": {"a": 7.119, "b": 7.544, "c": 8.437, "alpha": 111.13, "beta": 95.04, "gamma": 116.99}, "sites": [["Cu", "1a", 0, 0, 0], ["C", "2i", 0.1849, 0.8197, 0.7666], ["C", "2i", 0.2164, 0.4227, 0.0155], ["C", "2i", 0.3048, 0.7124, 0.4204], ["C", "2i", 0.3371, 0.7294, 0.7257], ["C", "2i", 0.3635, 0.6757, 0.1307], ["C", "2i", 0.3641, 0.2278, 0.5948], ["C", "2i", 0.379, 0.2211, 0.4337], ["O", "2i", 0.0568, 0.8036, 0.6467], ["O", "2i", 0.0992, 0.3519, 0.8645], ["O", "2i", 0.2035, 0.9032, 0.9333], ["O", "2i", 0.2333, 0.3069, 0.089], ["N", "2i", 0.4143, 0.7421, 0.5734], ["N", "2i", 0.4381, 0.7326, 0.3175], ["H", "2i", 0.1402, 0.6817, 0.3858], ["H", "2i", 0.2316, 0.2056, 0.6537], ["H", "2i", 0.2697, 0.752, 0.1141], ["H", "2i", 0.2466, 0.5554, 0.7018], ["H", "2i", 0.2617, 0.1972, 0.3269], ["H", "2i", 0.4834, 0.8209, 0.8402], ["H", "2i", 0.5082, 0.74, 0.0854]], "relaxed_in": "r²SCAN+rVV10", "starting_structure": "a measured one from the Crystallography Open Database"}, "ground_state": {"method": "r²SCAN+rVV10", "program": "dft", "energy_above_hull_meV_per_atom": 216, "band_gap_eV": 1.81, "magnetic_order": "ferromagnetic", "kind_of_order_is_decided_in_this_method": false}, "notes_on_the_results": {"notes": ["The valence top is in the majority spin, and the conduction bottom in the other.", "The remaining notes are on the crystal's structure and ground state.", "The magnetic order is undecided, since the lowest states are too close to rank with confidence. The spins lie 7.1 Å or more apart and hardly couple, so they would be paramagnetic at all but the lowest temperatures.", "The gap depends on the order: in r²SCAN+rVV10 and on the same k-points, another state, with opposed spins and no net moment, has a gap that is 0.07 eV wider."]}, "run_times": {"this_property": ["HSE06 single point with band energies (41 atoms, 3×3×3 k-mesh, bands at 9 k-points, spin-polarised): 96 s on 16 vCPUs (AMD EPYC)."]}}